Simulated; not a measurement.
{"formula": "Li2MnRhO6", "space_group": "C2", "property": "effective masses", "method": {"name": "r²SCAN without spin–orbit coupling or phonons, as the bare bands' conductivity masses, averaged over each edge's carriers at 300 K", "program": "The DFT code and BoltzTraP2 26.3.1"}, "notes": ["A carrier's mass is the harmonic mean over directions.", "The distance to the next band is the least at one k-point, among the states within 0.1 eV of the edge.", "The moments are held in their order, which a real crystal may have lost at 300 K. Another order, even of nearly the same energy, can halve or double a heavy mass.", "Values are capped at 50 mₑ. A heavier mass is only rough, and the interpolation's noise can make it far too light.", "The remaining notes are on the crystal's structure and ground state.", "r²SCAN can choose the wrong magnetic order, or give one to a crystal that really has none."], "caution": "Some of these results are doubtful; see the notes after them.", "structure": {"cell": {"a": 4.891, "b": 8.857, "c": 4.908, "beta": 105.75}, "sites": [["Li", "2a", 0, 0, 0], ["Li", "2a", 0, 0.3008, 0], ["Mn", "2b", 0, 0.4865, 0.5], ["Rh", "2b", 0, 0.8125, 0.5], ["O", "4c", 0.2015, 0.648, 0.7187], ["O", "4c", 0.2411, 0.3469, 0.7297], ["O", "4c", 0.2485, 0.459, 0.2737]], "relaxed_in": "r²SCAN", "starting_structure": "a calculated one from the Open Quantum Materials Database"}, "values": {"electron_mass_mₑ": 8.4, "electron_masses_by_direction_mₑ": {"along b": 5.5, "at 12° from a": 8.1, "at 12° from the normal to the ab plane": 20}, "electron_density_of_states_mass_mₑ": 5.8, "effective_density_of_conduction_states_at_300_K_per_cm3": 3.5e+20, "distance_to_the_next_conduction_band_of_its_spin_eV": 0.2, "hole_mass_mₑ": 2.3, "hole_masses_by_direction_mₑ": {"along b": 1.4, "along a": 1.6, "normal to the ab plane": "over 50"}, "hole_density_of_states_mass_mₑ": 4.7, "effective_density_of_valence_states_at_300_K_per_cm3": 2.6e+20, "distance_to_the_next_valence_band_of_its_spin_eV": 0.04}, "ground_state": {"method": "r²SCAN", "program": "dft", "energy_above_hull_meV_per_atom": 162, "magnetic_order": "antiferromagnetic"}, "notes_on_the_results": {"notes": ["Holes: 1.42 mₑ along b, 1.64 along a and 130 normal to the ab plane, with a harmonic mean of 2.27. Their density-of-states mass, with all bands and valleys, is 4.73 mₑ. At the edge's own wavevector, the next band of its spin lies 0.16 eV lower. Among the states within 0.1 eV of the edge, that vertical distance falls to about 0.04 eV.", "The gap of these bands, 0.39 eV, is well under HSE06's, 1.35, but HSE06 can overstate the gaps of such compounds, so either may be the nearer.", "The real crystal may be a metal, without these band edges.", "The magnetic cell is twice as large as the crystal's primitive cell. That folds the bands, so the next band can be the same one, brought from another wavevector.", "The remaining notes are on the crystal's structure and ground state.", "Without a U, the gap in r²SCAN of a compound with moments on an open d shell can be several times too narrow.", "The ground state leaves out spin–orbit coupling, which is strong on Rh, and can change or remove the moments, and with them the order and any gap."], "on_the_method": {"known_error": "We have no test on magnets or on bands as narrow as its electrons', whose masses depend strongly on the functional, and whose real carriers often hop as small polarons."}}, "run_times": {"this_property": ["r²SCAN single point with band energies, 6 runs (20 atoms, 225 k-points, spin-polarised): from 38 s (bands at 93 k-points) to 1.8 min (bands at 320 k-points) on 16 vCPUs (Intel Xeon), summing to 7.3 min.", "BoltzTraP2, band interpolation and Boltzmann transport (20 atoms, 12 bands, 475 irreducible k-points): 10 s on 4 vCPUs (AMD EPYC).", "Together these used 2.0 vCPU-hours."]}}